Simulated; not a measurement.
{"formula": "Ba2Mg3F10", "space_group": "C2/m", "property": "point defect", "of": {"defect": "Al on Mg's site", "site": ["Mg", "4i", 0.3227, 0, 0.984]}, "method": {"name": "r²SCAN supercell at one k-point, searched from several starting structures in PBEsol, relaxed in VASP, given its energies by single points in our DFT code, corrected for its size, and set against HSE06's band edges", "program": "VASP 6.6.1 for the supercells' structures, with our DFT code for their energies, our DFT code for the band edges and the permittivity, and pydefect 0.10.1 for the correction", "known_error": "Twenty donors' levels were 0.15 eV from measured ones on average, but the seven deeper than 0.1 eV were 0.4 off and the worst 1.4; formation energies were 0.5 eV off for Schottky and Frenkel pairs, nearly all in halides, and a like calculation of neutral oxygen vacancies was 0.8 eV off. All those tests but the oxygen vacancies' had VASP's energies for the supercells, and not our DFT code's. The cells weren't relaxed again in our DFT code, which would usually change the energies only slightly."}, "notes": ["The remaining notes are on the crystal's structure and ground state.", "The gap of a halide in r²SCAN is typically 25 to 35% too narrow, by our tests."], "caution": "Some of these results are doubtful; see the notes after them.", "structure": {"cell": {"a": 18.487, "b": 5.931, "c": 7.783, "beta": 112}, "sites": [["Ba", "4i", 0.1143, 0, 0.7203], ["Ba", "4i", 0.2172, 0, 0.3154], ["Mg", "4g", 0, 0.2465, 0], ["Mg", "4i", 0.3227, 0, 0.984], ["Mg", "4i", 0.4262, 0, 0.5456], ["F", "4e", 0.25, 0.25, 0], ["F", "4h", 0, 0.2805, 0.5], ["F", "4i", 0.0168, 0, 0.1801], ["F", "4i", 0.2634, 0, 0.7195], ["F", "4i", 0.3664, 0, 0.2566], ["F", "4i", 0.4781, 0, 0.8179], ["F", "8j", 0.1107, 0.2473, 0.0263], ["F", "8j", 0.148, 0.262, 0.4736]], "relaxed_in": "r²SCAN", "starting_structure": "a calculated one from the Materials Project"}, "values": {"host_band_gap_eV": 9.49, "stable_charges": null, "transition_levels": [{"charges": "+1/0", "above_valence_band_eV": null, "below_conduction_band_eV": null}, {"charges": "0/-1", "above_valence_band_eV": null, "below_conduction_band_eV": null}], "formation_energy_with_fermi_level_at_valence_band_top_eV": {"+1": -6.37, "0": null, "-1": 10.62}, "formation_energy_with_fermi_level_in_mid_gap_eV": -1.63, "growth_for_these_energies": {"favours_the_defect": "most", "chemical_potentials_from_elements_at_0_K_eV": {"Al": 0.0, "Mg": -0.88}, "in_equilibrium_with": ["elemental Al", "solid Ba₃Al₂F₁₂ from the Materials Project", "solid Ba₂Mg₇F₁₈ (structure by analogy)"]}, "unpaired_electrons": {"+1": 0, "0": 1, "-1": 0}}, "ground_state": {"method": "r²SCAN", "program": "our DFT code", "energy_above_hull_meV_per_atom": 0, "magnetic_order": "none"}, "notes_on_the_results": {"notes": ["Charges from +1 to −1 were calculated, in a supercell of 60 atoms whose images lie 9.7 Å apart. There, at one mean-value k-point, away from Γ, VASP relaxed 14 defect structures with PBEsol, and then, with r²SCAN, the best at each charge that the defect held. A relaxation stops, often at its first step in the second functional, once it is predicted to gain under 4 meV more in the first or 8 meV in the second, and that gain is counted. One that runs out of steps may have up to 50 meV left. The size correction (after Kumagai and Oba) uses a static permittivity of 8.7 to 11.4 by axis. Of three sites it is on the one that is lowest at a charge of +1, by 0.13 and 0.15 eV in PBEsol. Its other charges were started only there, and on another site its levels may differ.", "Aligned by the mean electrostatic potential, HSE06's valence-band top lies 1.08 eV below r²SCAN's, and its conduction-band bottom 0.26 eV above r²SCAN's, whose gap is 8.15 eV with the supercell's settings. Unless it is said below, a deep level stays put while those edges move, so its depth changes by that edge's shift.", "The formation energies and levels are from single points in our DFT code with r²SCAN, at the same k-point, on the structures that VASP relaxed: the perfect cell's and the defect's at charges of +1, 0 and −1, and also as the trapped electron distorts it. The elements' energies are our DFT code's too, as the chemical potentials are. The structures, the spins, the orbitals that decide which states count and the relaxation that follows a capture are VASP's. So are r²SCAN's own gap and band edges above.", "The charges' crossing (+1/−1) lies 8.50 eV above the valence-band top.", "At a charge of +1, it has 6 F at 1.77 to 1.87 Å, where Mg had 6 F at 1.94 to 2.04 Å. At a charge of −1, it has 4 F at 1.91 to 2.08 Å, where Mg had 6 F at 1.94 to 2.04 Å (of which 2 F are now 2.45 to 2.55 Å away), and 2 F atoms have moved 0.9 to 1.0 Å off their sites. At a charge of 0 the defect has the localised electron. 34% of its orbital is on one Al, with 40% in all on four F and 19% in all on two Ba nearby. The Al's 6 bonds to F, of 1.77 to 1.87 Å, lengthen by between 0.03 and 0.39 Å.", "The following capture's numbers are only for information, and aren't settled, since the energy of one of its two charges isn't. At a charge of 0 the defect can capture a hole from the valence-band top, which frees 7.88 eV. The atoms then move, by 4.9 amu^½ Å in mass-weighted distance, and give 3.26 eV to phonons, so the emission peaks at 4.62 eV. Of that relaxation, 0.73 eV is the correction for the cell's size, mostly for the ions' polarisation beyond it. The motion and its forces are only those within the cell. By the forces that set off that motion, the phonons' mean energy is 42 meV, and so the Huang–Rhys factor is 78. That makes the band 0.87 eV wide at half its height in the cold, and 1.06 eV at 300 K. The two states' parabolas cross 1.6 eV up, which is the classical barrier to capture without light. Any error in HSE06's gap passes into these energies.", "At a charge of 0 the electron is loosely trapped. In our tests such ones came out up to 1.1 eV deeper than in HSE06, so that charge's energy and levels aren't settled.", "These numbers aren't settled, and are only for information. The charges that came out stable are +1, 0 and −1. With the Fermi level at the valence-band top, the formation energy came out at 1.51 eV at a charge of 0. A localised carrier's energy is from an orbital of the distorted cell without it, and moves with its band edge from r²SCAN to HSE06. Counted from the valence-band top, the runs put the level (+1/0) at 7.88 eV and the level (0/−1) at 9.11 eV.", "F₂ is taken as no richer than at 1000 K and 1 bar, and all else is at 0 K. With the Fermi level less than 6.37 eV above the valence-band top its energy is below zero, so it would form until it had pushed the Fermi level back.", "Only the nearest neighbours are listed, so longer bonds may be left out. HSE06 often makes so wide a gap too narrow, by a few tenths of an eV or, in the widest, by over 2 eV, so levels may lie further from one edge or both than is given, and one just inside the true gap may be missed. The edges' error also passes into the formation energies of charged states, and of those with a shallow or localised carrier."]}, "run_times": {"this_property": ["Our DFT code, r²SCAN single point (30 atoms, 24 k-points): 8 s on 16 vCPUs (Intel Xeon).", "Our DFT code, r²SCAN single point, 5 runs (60 atoms, 1 k-point): from 19 s (charged cell) to 35 s (spin-polarised) on 4 vCPUs (Intel Xeon), summing to 2.0 min.", "Our DFT code, HSE06 single point with band energies (30 atoms, 16 k-points, bands at 1 k-point): 2.1 min on 16 vCPUs (AMD EPYC).", "Our DFT code, r²SCAN single point with band energies (30 atoms, 48 k-points, bands at 4 k-points): 13 s on 16 vCPUs (AMD EPYC).", "Our DFT code, r²SCAN single point with band energies (30 atoms, 48 k-points, bands at 12 k-points): 44 s on 4 vCPUs (Intel Xeon).", "Our DFT code, r²SCAN DFPT Γ-point phonons, permittivity and Born charges with their ground state (30 atoms, 24 k-points, further k-points of its own for the field's response): 5 s on one H100 GPU.", "pydefect, finite-size charge corrections, 20 runs: 2 to 3 s each on 4 vCPUs, summing to 47 s.", "Its runs, timed or not, include those on the perfect crystal, and any on an element, but not those behind its hull of competing phases."]}}